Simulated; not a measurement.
{"formula": "Pt2InSb", "space_group": "Pbcm", "property": "relaxed structure and formation energy", "method": {"name": "r²SCAN", "program": "our DFT code", "known_error": "On compounds other than oxides and halides in our tests, it missed measured formation enthalpies by 0.06 eV per atom and volumes by 1.6% on average. Its competing phases and elements may have used any of our builds. Put on one zero, their energies agreed within 0.13 meV per atom in nine of ten, but about one magnetic run in fifty ended in another state."}, "notes": ["A learned potential took the relaxation's first steps, and DFT finished it. No distortion of lower symmetry was looked for, except any that an order of spins or orbitals brings, so the crystal may be unstable against one.", "The values with spin–orbit coupling rest on a further run, with no atom moved. All the others leave it out. In our tests on six compounds, our DFT code and VASP differed by 0.01 eV per atom on average in the coupling's effect on the formation energy.", "The hull is built from a list of measured and predicted phases of these elements, in the same method. Most of those were relaxed by a learned potential and then loosely by DFT, which in a few left the potential's cell as it was.", "In our tests the cohesive energies of 22 transition metals missed by 0.4 eV per atom on average, and a compound carries its elements' errors in proportion.", "The states at the Fermi level are averaged over about 0.1 eV.", "A label such as Pt1 counts that element's sites, in the structure's order.", "The formation energy is relative to fcc Pt, tetragonal In and rhombohedral Sb."], "structure": {"cell": {"a": 8.328, "b": 7.141, "c": 5.5}, "sites": [["Pt", "4c", 0.1177, 0.25, 0], ["Pt", "4c", 0.6323, 0.25, 0], ["In", "4d", 0.3795, 0.091, 0.25], ["Sb", "4d", 0.1299, 0.578, 0.25]], "relaxed_in": "r²SCAN", "before_relaxation": {"source": "a calculated one from the Alexandria database", "space_group": "Pbcm", "cell": {"a": 8.454, "b": 7.161, "c": 5.539}, "sites": [["Pt", "4c", 0.1176, 0.25, 0], ["Pt", "4c", 0.6328, 0.25, 0], ["In", "4d", 0.3792, 0.0928, 0.25], ["Sb", "4d", 0.1292, 0.5795, 0.25]]}}, "values": {"formation_energy_eV_per_atom": -0.565, "energy_above_hull_meV_per_atom": 7, "cohesive_energy_eV_per_atom": 4.64, "band_gap_eV": 0.0, "states_at_fermi_level_per_eV_per_atom": 0.38, "unenhanced_sommerfeld_coefficient_mJ_per_K2_per_mol_of_atoms": 0.9, "density_g_per_cm3": 12.73, "volume_Å3_per_atom": 20.45, "magnetic_order": "none", "formation_energy_with_spin_orbit_eV_per_atom": -0.529, "band_gap_with_spin_orbit_eV": 0.0, "states_at_fermi_level_with_spin_orbit_per_eV_per_atom": 0.38, "dimensions_of_bonding": 3, "is_polar": false, "nearest_neighbours_Å": {"Pt–Sb": 2.71, "Pt–In": 2.76}, "neighbours": {"Pt1": "4 Sb (2 at 2.72 and 2 at 2.77 Å), 2 Pt at 2.75 Å and 2 In at 2.82 Å", "Pt2": "2 Sb at 2.71 Å, 2 Pt at 2.75 Å and 4 In (2 at 2.76 and 2 at 2.80 Å)", "In": "6 Pt (2 at 2.76, 2 at 2.80 and 2 at 2.82 Å)", "Sb": "6 Pt (2 at 2.71, 2 at 2.72 and 2 at 2.77 Å)"}, "shortest_distances_of_other_pairs_Å": {"In–In": 3.57, "In–Sb": 3.65, "Sb–Sb": 3.67}, "lowest_mixture_of_other_formulas": [{"formula": "Pt3In2Sb", "space_group": "Cmcm", "share_of_atoms": 0.5, "formation_energy_eV_per_atom": -0.605, "structure_is_from": "Alexandria"}, {"formula": "Pt3InSb2", "space_group": "Cmcm", "share_of_atoms": 0.5, "formation_energy_eV_per_atom": -0.537, "structure_is_by_analogy": true}], "energy_above_that_mixture_meV_per_atom": 6}, "notes_on_the_results": {"notes": ["The crystal lies 7 meV per atom above another structure of this formula, one from OQMD in space group P-6m2. That structure has a formation energy of −0.572 eV per atom and 20.4 Å³ per atom, and is listed with 4 atoms in its primitive cell. On its own mesh of k-points, that structure's gap is zero in r²SCAN.", "No lower state came from starting with parallel spins."]}, "run_times": {"relaxation_and_ground_state": ["The learned potential PET-MAD, first guess at the structure, which DFT may not use (16 atoms): 15 s on 4 vCPUs (Intel Xeon).", "Our DFT code, r²SCAN single point, 2 runs (16 atoms): 29 s (120 k-points, light settings) and 43 s (36 k-points, spin-polarised) on 4 vCPUs (Intel Xeon).", "Our DFT code, r²SCAN single point, 3 runs (16 atoms): from 8 s (120 k-points, spin-polarised, light settings) to 27 s (280 k-points) on 16 vCPUs, summing to 49 s.", "Our DFT code, r²SCAN relaxation, 2 runs (16 atoms, 5 steps): 22 s (120 k-points) and 50 s (280 k-points) on 16 vCPUs (Intel Xeon).", "Our DFT code, r²SCAN single point with band energies (16 atoms, 144 k-points, bands at 150 k-points): 35 s on 16 vCPUs (Intel Xeon).", "Our DFT code, r²SCAN single point with density of states (16 atoms, 64 k-points, 512-point k-mesh for the density of states): 17 s on 16 vCPUs (Intel Xeon).", "Our DFT code, r²SCAN+SOC single point with density of states (16 atoms, 64 k-points, 512-point k-mesh for the density of states): 1.7 min on 16 vCPUs (Intel Xeon).", "Together these used 79 vCPU-minutes."]}}